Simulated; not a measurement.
{"formula": "Sr4Zn2In", "space_group": "R-3m", "property": "electric field gradients and quadrupole couplings", "method": {"name": "r²SCAN", "program": "dft", "known_error": "In our tests on 74 crystals, 83 quadrupole couplings of various elements lay typically 10% from the measured ones, and within 25% four times in five, though small ones can be far off."}, "notes": ["The gradients are for atoms at rest. Vzz is the tensor's principal value of largest size. A coupling is the size of eQVzz/h, for the isotope's tabulated quadrupole moment Q (Stone, IAEA, INDC(NDS)-0833, 2021). A site's number counts its element's sites in the structure's order.", "Spin–orbit coupling is left out, which can move the gradients at and beside In. In our tests it moved some heavy elements' by next to nothing, and Bi's in Bi₂Se₃ by over half."], "caution": "Some of these results are doubtful; see the notes after them.", "structure": {"cell": {"a": 5.571, "c": 27.289}, "sites": [["Sr", "6c", 0, 0, 0.1256], ["Sr", "6c", 0, 0, 0.3773], ["Zn", "6c", 0, 0, 0.2523], ["In", "3a", 0, 0, 0]], "relaxed_in": "r²SCAN", "starting_structure": "a calculated one from the Alexandria database"}, "values": {"sites": {"Sr1": {"Vzz_1e21_V_per_m2": -4.09, "asymmetry": 0.0, "isotope": "87Sr", "quadrupole_coupling_size_MHz": 30.1, "highest_NQR_line_MHz": 5.02}, "Sr2": {"Vzz_1e21_V_per_m2": 3.5, "asymmetry": 0.0, "isotope": "87Sr", "quadrupole_coupling_size_MHz": 25.8, "highest_NQR_line_MHz": 4.3}, "Zn": {"Vzz_1e21_V_per_m2": -0.4, "asymmetry": 0.0, "isotope": "67Zn", "quadrupole_coupling_size_MHz": 1.17, "highest_NQR_line_MHz": 0.35}, "In": {"Vzz_1e21_V_per_m2": -0.63, "asymmetry": 0.0, "Vzz_axis": "along c (towards a neighbouring Sr)", "isotope": "115In", "quadrupole_coupling_size_MHz": 11.8, "highest_NQR_line_MHz": 1.97}}}, "ground_state": {"method": "r²SCAN", "program": "dft", "energy_above_hull_meV_per_atom": 79, "magnetic_order": "none"}, "notes_on_the_results": {"notes": ["By Löwdin's projections, In's p orbital along the axis of Vzz holds 0.89 electrons, and the two across it 0.87 each on average. These counts move charge from anions to cations, so they compare only between sites with like neighbours, and to about 0.03 electron. In our tests an imbalance of under 0.2 electron followed the gradient poorly.", "At Sr1, Sr2 and Zn, a coarser mesh of k-points may change the gradient by up to a quarter, or by 0.04 × 10²¹ V/m² where it is small."]}, "run_times": {"this_property": ["r²SCAN single point with electric field gradients (7 atoms, 1,728 k-points): 12 s on 16 vCPUs (AMD EPYC).", "r²SCAN single point with electric field gradients (7 atoms, 864 k-points): 15 s on 4 vCPUs (AMD EPYC).", "r²SCAN single point (7 atoms, 392 k-points): 13 s on 4 vCPUs (AMD EPYC).", "Together these used 5.1 vCPU-minutes."]}}